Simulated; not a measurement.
{"formula": "C4H5CuN2S3", "space_group": "P2_1/c", "property": "effective masses", "method": {"name": "r²SCAN+rVV10 without spin–orbit coupling or phonons, as the bare bands' conductivity masses, averaged over each edge's carriers at 300 K", "program": "The DFT code and BoltzTraP2 26.3.1"}, "notes": ["A carrier's mass is the harmonic mean over directions.", "The distance to the next band is the least at one k-point, among the states within 0.1 eV of the edge.", "A density-of-states mass gives the effective density of states at 300 K, and can lie under the conductivity mass where a band isn't parabolic.", "Coordinates of k are in the reciprocal axes of the conventional cell.", "The remaining notes are on the crystal's structure and ground state.", "r²SCAN+rVV10 puts Cu's and Ag's filled d levels too high, so such a compound's gap is typically 0.6 to 1.1 eV too narrow, and can close."], "caution": "Some of these results are doubtful; see the notes after them.", "structure": {"cell": {"a": 5.797, "b": 19.68, "c": 6.655, "beta": 105.34}, "sites": [["Cu", "4e", 0.1744, 0.2007, 0.2008], ["C", "4e", 0.2256, 0.142, 0.7883], ["C", "4e", 0.31, 0.6519, 0.2388], ["C", "4e", 0.3947, 0.0302, 0.6979], ["C", "4e", 0.4345, 0.59, 0.779], ["N", "4e", 0.4193, 0.1501, 0.722], ["N", "4e", 0.4948, 0.6776, 0.2449], ["H", "4e", 0.2952, 0.5874, 0.6314], ["H", "4e", 0.2964, 0.0208, 0.5363], ["H", "4e", 0.3493, 0.5933, 0.9062], ["H", "4e", 0.4761, 0.1975, 0.6975], ["H", "4e", 0.4837, 0.516, 0.2685], ["S", "4e", 0.0436, 0.2054, 0.8253], ["S", "4e", 0.0569, 0.8867, 0.7271], ["S", "4e", 0.1761, 0.0566, 0.8359]], "relaxed_in": "r²SCAN+rVV10", "starting_structure": "a measured one from the Crystallography Open Database"}, "values": {"electron_mass_mₑ": 5.0, "electron_masses_by_direction_mₑ": {"at 8° from c": 2.6, "along b": 5.9, "at 8° from the normal to the bc plane": 18}, "electron_mass_within_layers_mₑ": 4.6, "electron_density_of_states_mass_mₑ": 4.5, "effective_density_of_conduction_states_at_300_K_per_cm3": 2.4e+20, "conduction_bottom_at": "zone-boundary point k = (0.5, 0, 0)", "distance_to_the_next_conduction_band_eV": 0.0, "hole_mass_mₑ": 1.6, "hole_masses_by_direction_mₑ": {"at 9° from a": 0.7, "along b": 3.1, "at 9° from the normal to the ab plane": 5.4}, "hole_mass_within_layers_mₑ": 1.2, "hole_density_of_states_mass_mₑ": 2.0, "effective_density_of_valence_states_at_300_K_per_cm3": 7.1e+19, "valence_top_at": "zone-boundary point k = (0.5, 0, 0)", "distance_to_the_next_valence_band_eV": 0.0}, "ground_state": {"method": "r²SCAN+rVV10", "program": "dft", "energy_above_hull_meV_per_atom": 188, "magnetic_order": "none"}, "notes_on_the_results": {"notes": ["The remaining notes are on the crystal's structure and ground state.", "Its volume ends 6% smaller than in the measured structure from which it began. The calculation leaves out thermal and zero-point expansion."], "on_the_method": {"known_error": "We have no test on bands as narrow as its electrons', whose masses depend strongly on the functional, and whose real carriers often hop as small polarons, while in our tests the holes' masses of nine semiconductors were 13% off HSE06's."}}, "run_times": {"this_property": ["r²SCAN+rVV10 single point with band energies, 5 runs (60 atoms, 12 k-points): from 19 s (bands at 33 k-points) to 1.8 min (bands at 320 k-points) on 16 vCPUs (AMD EPYC), summing to 6.0 min.", "BoltzTraP2, band interpolation and Boltzmann transport (60 atoms, 10 bands, 474 irreducible k-points): 4 s on 4 vCPUs (AMD EPYC).", "Together these used 95 vCPU-minutes."]}}